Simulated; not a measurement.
{"formula": "BaAg2CrSe4", "space_group": "I222", "property": "magnetic moments under pressure", "method": {"name": "r²SCAN+rVV10, from cells of slightly less and more volume with the shape and atoms relaxed, at 0 K", "program": "dft", "known_error": "In our tests of r²SCAN on three strongly magnetic metals, the net moment's fall with pressure was within 12% of the measured one in two of them, but three times too small in YFe₂, and in 29 crystals whose d ln m/d ln V was 1 or more, another meta-GGA found no magnetic order in half, and typically differed by a factor of two in the rest."}, "notes": ["The remaining notes are on the crystal's structure and ground state.", "Without a U, r²SCAN+rVV10 can turn an insulating sulfide or selenide with moments into a metal, as r²SCAN did GaV₄S₈ in our tests, though most such metals had no gap in HSE06 either.", "r²SCAN+rVV10 can give a metal moments that are too large, or that the real one lacks, and can choose the wrong order."], "caution": "Some of these results are doubtful; see the notes after them.", "structure": {"cell": {"a": 6.793, "b": 7.345, "c": 8.27}, "sites": [["Ag", "4i", 0, 0, 0.3236], ["Ba", "2b", 0.5, 0, 0], ["Cr", "2d", 0, 0.5, 0], ["Se", "8k", 0.1865, 0.3054, 0.1619]], "relaxed_in": "r²SCAN+rVV10", "starting_structure": "a calculated one from the Open Quantum Materials Database"}, "values": {"log_moment_slope_with_log_volume": -0.29, "hydrostatic_bulk_modulus_GPa": 37.7}, "ground_state": {"method": "r²SCAN+rVV10", "program": "dft", "energy_above_hull_meV_per_atom": 103, "magnetic_order": "ferromagnetic"}, "notes_on_the_results": {"notes": ["With 2% less and more volume (steps of 0.02 in ln V), and the shape and atoms relaxed, in the same magnetic order, the pressure changes by +0.82 and −0.69 GPa, which is a bulk modulus of 37.7 GPa. Each 1% of volume changes a by 0.13%, b by 0.37% and c by 0.50%.", "The integral of the spin density's size, which is 0.40 μB per atom, changes by +0.43% when squeezed and by −0.72% when stretched, so d ln m/d ln V is −0.29. The net moment changes by +0.009 and −0.023 μB per formula unit.", "Its elastic constants didn't settle whether the structure is mechanically stable, and these results are for it with its symmetry kept."]}, "run_times": {"this_property": ["r²SCAN+rVV10 relaxation in a fixed cell, 8 runs (8 atoms, 500 k-points, spin-polarised): from 20 s (1 step) to 2.0 min (5 steps) on 16 vCPUs, summing to 6.7 min."]}}